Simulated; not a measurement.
{"formula": "Ag2SnTe2Se", "space_group": "Cmc2_1", "property": "quasiparticle band gap", "method": {"name": "G₀W₀ from HSE06 with the DFT code's correction for the incomplete basis, without phonons or spin–orbit coupling", "program": "The DFT code, with the basis correction from", "known_error": "In our tests on 27 compounds of Ag, G₀W₀ from HSE06 with the basis correction and the self-energy's diagonal alone missed 14 measured band gaps by 0.3 eV on average (by 11% in the median) and by 0.8 at worst, and was too wide in 13 and too narrow in 1. It lay from 0.01 eV above to 1.25 eV above the 13 measured optical gaps, which excitons can lower, and differed from them by 20% in the median. Spin–orbit coupling was included in 1 of those tests."}, "notes": ["Spin–orbit coupling on Sn and Te can narrow the gap by tenths of an eV or more where their p or d states form a band edge, above all a degenerate one.", "Coordinates of k are in the reciprocal axes of the conventional cell.", "The remaining notes are on the crystal's structure and ground state.", "The ground state's two gaps alone don't show whether spin–orbit coupling has inverted the bands."], "caution": "Some of these results are doubtful; see the notes after them.", "structure": {"cell": {"a": 13.449, "b": 7.629, "c": 7.246}, "sites": [["Ag", "8b", 0.1559, 0.1683, 0], ["Sn", "4a", 0, 0.3402, 0.494], ["Te", "8b", 0.1681, 0.1746, 0.379], ["Se", "4a", 0, 0.3385, 0.8631]], "relaxed_in": "r²SCAN+rVV10", "starting_structure": "a calculated one from the Alexandria database"}, "values": {"band_gap_eV": 0.77, "gap_type": "direct, or nearly so", "valence_top_at": "Γ", "conduction_bottom_at": "Γ", "least_direct_gap_eV": 0.77, "numerical_error_eV": 0.25, "quasiparticle_weight_at_valence_top": 0.74, "quasiparticle_weight_at_conduction_bottom": 0.75, "gap_between_the_same_states_in_HSE06_eV": 0.54, "gap_between_the_same_states_with_bare_exchange_eV": 5.1, "band_gap_with_spin_orbit_eV": null}, "ground_state": {"method": "r²SCAN+rVV10", "program": "dft", "energy_above_hull_meV_per_atom": 58, "band_gap_eV": 0.17, "band_gap_with_spin_orbit_eV": 0.08, "magnetic_order": "none"}, "notes_on_the_results": {"notes": ["Other k-points, in another valley or along a flat band, lie so near an edge in energy that whether the gap is direct is too close to tell. Taken at face value, the valence band is 0.04 eV lower at a point near k = (1, 0.2, 0) than at Γ.", "In r²SCAN+rVV10 the valence-band top is at a point near k = (1, 0.2, 0), where G₀W₀'s band is too near its own top to tell which is higher.", "On 27 k-points, with the screening and the empty bands cut off at 100 eV, G₀W₀'s gap is an unconverged 0.59 eV between the final edge states. Extrapolating the mesh, from 8 and 27 points, changes that by +0.06 eV. The DFT code's own correction for the incomplete basis, taken from two further runs on that finer mesh, one without it and one with it and with the program's own choice of bands and screening cutoff, changes it by +0.12 eV. The numerical error is about ±0.25 eV, mostly from the basis. The basis's share of that error isn't measured for this crystal, but is taken as 40% of the correction, and at least 0.25 eV.", "The compact d levels of Ag converge very slowly with the basis in GW, so where they form a band edge, the gap rests on the DFT code's correction for that basis, and may be off by a few tenths of an eV.", "The gap with spin–orbit coupling isn't given as a value. The coupling leaves r²SCAN with a least direct gap of 0.11 eV, too narrow to rule out an inversion of the bands. Adding its shifts all the same would leave 0.66 eV, which may be far out. If the bands are inverted, the shifts go to the wrong states, and that figure is too wide by about twice r²SCAN's inverted gap.", "As is usual, this G₀W₀ takes only the self-energy's diagonal, and linearises the quasiparticle equation. The weights Z are from the runs without the basis correction.", "The DFT code gives the quasiparticle levels and their correction for the basis, and our own scripts extrapolate them in k-points and interpolate them onto a denser mesh of k-points."]}, "run_times": {"this_property": ["G₀W₀@HSE06 quasiparticle energies with their ground state (12 atoms, 2×2×2 k-mesh, 944 bands, 100 eV screening cutoff): 2.1 min on 4 vCPUs (Intel Xeon).", "G₀W₀@HSE06 quasiparticle energies with their ground state (12 atoms, 3×3×3 k-mesh, 944 bands, 100 eV screening cutoff): 47 s on 60 vCPUs (AMD EPYC).", "r²SCAN+rVV10 single point with band energies (12 atoms, 72 k-points, bands at 7 k-points): 17 s on 4 vCPUs (AMD EPYC 9R45).", "r²SCAN+rVV10 single point with band energies (12 atoms, 72 k-points, bands at 2 k-points): 7 s on 16 vCPUs (AMD EPYC).", "G₀W₀@HSE06 quasiparticle energies without the basis correction, with their ground state (12 atoms, 3×3×3 k-mesh, 944 bands, 100 eV screening cutoff): 8.0 min on 4 vCPUs (Intel Xeon).", "G₀W₀@HSE06 quasiparticle energies with the basis correction, with their ground state (12 atoms, 3×3×3 k-mesh, 573 bands, 100 eV screening cutoff): 6.3 min on 4 vCPUs (Intel Xeon).", "r²SCAN single point, 2 runs (12 atoms): 32 s (36 k-points) and 43 s (5×5×5 k-mesh) on 4 vCPUs (Intel Xeon).", "r²SCAN single point with band energies, 4 runs (12 atoms): from 15 s (48 k-points, bands at 9 k-points) to 3.5 min (72 k-points, bands at 76 k-points) on 4 vCPUs, summing to 4.8 min.", "r²SCAN+SOC single point with band energies, 2 runs (12 atoms, 48 k-points): 24 s (bands at 9 k-points) and 32 s (with a search for the band edges over many further k-points) on 16 vCPUs (AMD EPYC).", "Together these used 2.6 vCPU-hours."]}}